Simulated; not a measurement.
{"formula": "C13H13BrN2O4", "space_group": "P-1", "property": "refractive index and optical absorption", "method": {"name": "r²SCAN+rVV10 by independent particles, moved to HSE06's gap, without excitons, local fields, phonons or spin–orbit coupling", "program": "dft", "known_error": "In our tests on three crystals of molecules or rare-gas atoms the refractive index was 6 to 9% too high, partly because their relaxed cells are denser than the measured ones."}, "notes": ["Local fields, which are strong in a molecule or a molecular ion, would lower the index most along its bonds, and can halve the birefringence, though they hardly changed a carbonate's.", "The onsets rest on HSE06's gap, which is too narrow in such crystals, and leave out excitons, which lower a real edge and so take back much of that error, or reverse it. In our two tests, that gap lay 0.3 and 0.4 eV above the measured edge of absorption.", "Coordinates of k are in the reciprocal axes of the conventional cell.", "The remaining notes are on the crystal's structure and ground state.", "In a crystal of molecules, the gap in r²SCAN+rVV10 was typically 35 to 45% narrower than by G₀W₀ in our tests."], "caution": "Some of these results are doubtful; see the notes after them.", "structure": {"cell": {"a": 8.475, "b": 9.09, "c": 9.323, "alpha": 79.12, "beta": 64.31, "gamma": 77.49}, "sites": [["C", "2i", 0.0281, 0.2192, 0.192], ["C", "2i", 0.1292, 0.3181, 0.8959], ["C", "2i", 0.1378, 0.3135, 0.0427], ["C", "2i", 0.1482, 0.1069, 0.2573], ["C", "2i", 0.17, 0.1217, 0.3884], ["C", "2i", 0.2227, 0.4129, 0.7646], ["C", "2i", 0.2467, 0.4015, 0.0557], ["C", "2i", 0.247, 0.973, 0.1733], ["C", "2i", 0.298, 0.0183, 0.4459], ["C", "2i", 0.3261, 0.5014, 0.7823], ["C", "2i", 0.3421, 0.4952, 0.9255], ["C", "2i", 0.3944, 0.8746, 0.209], ["C", "2i", 0.4552, 0.9491, 0.3051], ["H", "2i", 0.0168, 0.944, 0.8824], ["H", "2i", 0.0545, 0.7033, 0.7178], ["H", "2i", 0.0477, 0.2487, 0.8835], ["H", "2i", 0.2167, 0.418, 0.6501], ["H", "2i", 0.2267, 0.8043, 0.9358], ["H", "2i", 0.2307, 0.9299, 0.5357], ["H", "2i", 0.2556, 0.3973, 0.1691], ["H", "2i", 0.3425, 0.0816, 0.506], ["H", "2i", 0.3481, 0.7676, 0.274], ["H", "2i", 0.4232, 0.5668, 0.9342], ["H", "2i", 0.459, 0.1354, 0.6506], ["H", "2i", 0.5031, 0.8446, 0.0957], ["H", "2i", 0.469, 0.9614, 0.7713], ["O", "2i", 0.0911, 0.8524, 0.8316], ["O", "2i", 0.2843, 0.8099, 0.006], ["O", "2i", 0.3708, 0.6368, 0.5365], ["O", "2i", 0.4705, 0.3326, 0.3444], ["N", "2i", 0.1921, 0.9421, 0.0746], ["N", "2i", 0.4158, 0.6086, 0.6489], ["Br", "2i", 0.0328, 0.2826, 0.5169]], "relaxed_in": "r²SCAN+rVV10", "starting_structure": "a measured one from the Crystallography Open Database"}, "values": {"refractive_index_at_long_wavelengths": 1.82, "electronic_permittivity": 3.31, "refractive_index_at_589_nm": 1.88, "refractive_index_at_589_nm_by_polarisation": {"at 42° from a": 1.68, "at 38° from b": 1.87, "at 13° from c": 2.08}, "birefringence_at_long_wavelengths": 0.332, "birefringence_at_589_nm": 0.399, "abbe_number": 16, "onset_of_direct_absorption_at_1_per_μm_eV": 3.05, "onset_above_band_gap_eV": 0.04, "onset_of_direct_absorption_at_10_per_μm_eV": 3.86, "direct_absorption_at_589_nm_per_μm": 0, "efficiency_of_an_ideal_solar_cell_0.5_μm_thick_by_direct_absorption_percent": 1.9}, "ground_state": {"method": "r²SCAN+rVV10", "program": "dft", "energy_above_hull_meV_per_atom": 396, "magnetic_order": "none"}, "notes_on_the_results": {"notes": ["Every transition is moved up by 0.92 eV, which makes the least direct gap 3.04 eV, as in HSE06. The band gap in HSE06 is 3.01 eV, and without phonons nothing is absorbed between the two.", "The transition across r²SCAN+rVV10's least direct gap, at the zone-boundary point k = (0.5, 0, 0.5), is weak: its Kane energy 2|p|²/m is 0.03 eV, as a mean over polarisations. The first transition at that point whose mean Kane energy is 1 eV or more lies 1.41 eV higher.", "Some polarisation reaches 1 per μm at 3.04 eV, but from 3.40 to 3.82 eV none does, and only at 4.38 eV do they all. The first polarisation lies at 48° from c and the last at 47° from a, 85° apart. In between, the strongest absorption falls back to 0.00 per μm, at 3.57 eV.", "Up to 10 eV, the mean ε₂, smoothed by 0.1 eV, has peaks of 6.5 at 4.5 eV, 2.2 at 5.6 eV and 2.4 at 6.4 eV.", "Sunlight (AM1.5G) offers 1.8 mA/cm² above the band gap of 3.01 eV, of which a film 500 nm thick on a mirror, with no reflection at its front, absorbs 0.8. With only the radiative loss of a perfect absorber with that gap, a film's efficiency would be 1.9%.", "A weaker band lies below the main absorption, and the onset at 1 per μm may be either's.", "The remaining notes are on the crystal's structure and ground state.", "Its volume ends 6% smaller than in the measured structure from which it began. The calculation leaves out thermal and zero-point expansion."]}, "run_times": {"this_property": ["HSE06 single point with band energies (66 atoms, 18 k-points, bands at 6 k-points): 64 s on 32 vCPUs (Intel Xeon).", "r²SCAN+rVV10 single point with independent-particle optics (66 atoms, 36 k-points, 261 bands, k·p interpolation between the k-points): 33 s on 16 vCPUs (AMD EPYC).", "r²SCAN+rVV10 single point with independent-particle optics (66 atoms, 36 k-points, 1 k-point for the optics, 85 empty bands): 69 s on 16 vCPUs (Intel Xeon).", "Together these used 61 vCPU-minutes."]}}